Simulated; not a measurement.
{"formula": "Rb3CeAc2S6", "space_group": "C2/m", "property": "electric field gradients and quadrupole couplings", "method": {"name": "r²SCAN+rVV10", "program": "dft", "known_error": "In our tests on 74 crystals, none a known magnet or with a U, 83 quadrupole couplings lay typically 10% from the measured ones, but small ones can be far off, and in four salts with nearly degenerate d orbitals Fe's Mössbauer splittings were mostly 1.6 to 3 times too large."}, "notes": ["The gradients are for atoms at rest. Vzz is the tensor's principal value of largest size. A coupling is the size of eQVzz/h, for the isotope's tabulated quadrupole moment Q (Stone, IAEA, INDC(NDS)-0833, 2021). A site's number counts its element's sites in the structure's order.", "Spin–orbit coupling is left out, which can move the gradients at and beside Ce. In our tests it moved some heavy elements' by next to nothing, and Bi's in Bi₂Se₃ by over half.", "We haven't compared a gradient at Ac with measurement, so the known error doesn't cover it.", "The gradients are those of the magnetic state, whose order, uneven filling of the orbitals or slight distortion can give a site a gradient or an asymmetry that the structure's symmetry forbids. Where it makes a site's atoms differ, the largest is given. An NQR line leaves out the hyperfine field of that order, which would split it.", "The remaining notes are on the crystal's structure and ground state.", "r²SCAN leaves the 4f electron of trivalent Ce at the Fermi level, which can make an insulator a metal. A partly filled 4f shell has several states in r²SCAN, and a calculation can end in one that is up to 0.1 eV per atom above the lowest.", "r²SCAN+rVV10 can choose the wrong magnetic order, or give one to a crystal that really has none."], "caution": "The crystal's structure or ground state is in some doubt; see the notes after the results.", "values": {"sites": {"Rb1": {"Vzz_1e21_V_per_m2": -4.14, "asymmetry": 0.09, "Vzz_axis": "at 42° to its shortest bond (to S)", "isotope": "87Rb", "quadrupole_coupling_size_MHz": 13.4, "highest_NQR_line_MHz": 6.7}, "Rb2": {"Vzz_1e21_V_per_m2": -3.92, "asymmetry": 0.01, "Vzz_axis": "at 41° to its shortest bond (to S)", "isotope": "87Rb", "quadrupole_coupling_size_MHz": 12.7, "highest_NQR_line_MHz": 6.33}, "Ce": {"Vzz_1e21_V_per_m2": null}, "Ac": {"Vzz_1e21_V_per_m2": 16.4, "asymmetry": 0.01}, "S1": {"Vzz_1e21_V_per_m2": 0.61, "asymmetry": 0.13, "isotope": "33S", "quadrupole_coupling_size_MHz": 1.02, "highest_NQR_line_MHz": 0.513}, "S2": {"Vzz_1e21_V_per_m2": 0.62, "asymmetry": 0.17, "isotope": "33S", "quadrupole_coupling_size_MHz": 1.04, "highest_NQR_line_MHz": 0.524}}}, "structure": {"cell": {"a": 7.573, "b": 13.116, "c": 8.024, "beta": 108.35}, "sites": [["Rb", "2a", 0, 0, 0], ["Rb", "4g", 0, 0.3329, 0], ["Ce", "2d", 0, 0.5, 0.5], ["Ac", "4h", 0, 0.1666, 0.5], ["S", "4i", 0.2449, 0, 0.7041], ["S", "8j", 0.2298, 0.3383, 0.7043]], "relaxed_in": "r²SCAN+rVV10", "starting_structure": "a calculated one from the Alexandria database"}, "ground_state": {"method": "r²SCAN+rVV10", "program": "dft", "energy_above_hull_meV_per_atom": 4, "magnetic_order": "ferromagnetic", "kind_of_order_is_decided_in_this_method": false}, "notes_on_the_results": {"notes": ["In 10²¹ V/m², Vzz comes out as +4.13 (asymmetry 0.03) at Ce. That isn't given as a value, since the f shell may be partly filled, and this calculation can't be relied on for which of its orbitals are filled.", "The remaining notes are on the crystal's structure and ground state.", "The magnetic order is undecided, since the lowest states are too close to rank with confidence. The spins lie 7.6 Å or more apart and hardly couple, so they would be paramagnetic at all but the lowest temperatures.", "Beside the open 4f shell of trivalent Ce, the gap in r²SCAN+rVV10 usually opens at the 4f levels, and one of this size was typically a third of HSE06's in our tests."]}, "run_times": {"this_property": ["r²SCAN+rVV10 single point with electric field gradients (12 atoms, 108 k-points, spin-polarised): 26 s on 16 vCPUs (AMD EPYC)."]}}